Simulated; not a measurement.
{"formula": "Ba2PdHfO6", "space_group": "Fm-3m", "property": "Bader charges", "method": {"name": "r²SCAN, with Bader's analysis of the density", "program": "our DFT code", "known_error": "In our tests on over 100 crystals, our DFT code's and VASP's mean charges of an element differed by 0.01 e in the median, and by about 0.3 e at most, in perchlorates, where our DFT code's match a calculation with all the electrons."}, "notes": ["A Bader charge is not an oxidation state: in a salt it's usually smaller, and in an alloy it also counts how the atoms share the space.", "Our own script averages the atoms' charges, and gives any maximum of the density on a bond between two like atoms of a non-metal or metalloid to those atoms.", "The values leave out spin–orbit coupling.", "The remaining notes are on the crystal's structure and ground state.", "In our tests on compounds of Rh, Ir, Pd, Pt or Au with oxygen or a halogen, the gap in r²SCAN was typically 30 to 50% narrower than HSE06's, which may itself be too wide."], "structure": {"cell": {"a": 8.168}, "sites": [["Ba", "8c", 0.25, 0.25, 0.25], ["Pd", "4a", 0, 0, 0], ["Hf", "4b", 0.5, 0.5, 0.5], ["O", "24e", 0.2469, 0, 0]], "relaxed_in": "r²SCAN", "starting_structure": "a calculated one from the Alexandria database"}, "values": {"mean_charges_e": {"Ba": 1.58, "Pd": 1.54, "Hf": 2.63, "O": -1.22}, "mean_basin_volumes_Å3": {"Ba": 21.1, "Pd": 10.6, "Hf": 9.7, "O": 12.3}}, "ground_state": {"method": "r²SCAN", "program": "our DFT code", "energy_above_hull_meV_per_atom": 25, "magnetic_order": "none"}, "run_times": {"this_property": ["Our DFT code, r²SCAN single point with Bader charges (10 atoms, 7×7×7 k-mesh): 7 s on 4 vCPUs (AMD EPYC)."]}}